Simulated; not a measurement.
{"formula": "Ga3AlAs4", "space_group": "P-43m", "property": "a dopant's or impurity's charge states, levels and formation energy", "of": {"defect": "Mg on Al's site"}, "series": ["Guests on Al's site in Ga3AlAs4 (P-43m)", "Mg on Al's site in different crystals"], "results": {"r²SCAN": {"method": {"name": "r²SCAN supercell at one k-point, searched from several starting structures in PBEsol, corrected for its size, and set against HSE06's band edges, with the energies of the states that are stable or nearly so from a larger supercell of 96 atoms at four k-points", "program": "VASP 6.6.1 for the supercells and the alignment of the band edges, and our DFT code for the host's permittivities, gap in HSE06 and competing phases, with our own scripts for the search, the relaxations and the size correction", "known_error": "As it's run here, 23 levels of single acceptors were 0.20 eV from measured ones on average, or 48% of their mean depth, and mostly too deep. It gave no value for 1 more, which may be the harder ones. The tests of the method as it's run here weren't blind: the calculation, and our rules for which values count, were refined after results on those cases had been seen, though nothing was fitted to them. With earlier builds and no larger supercell, a blind test missed our pass mark on 15 acceptors, whose depths were 0.20 eV from measured ones on average (75% of the mean depth), and mostly too large. Formation energies were checked only for 8 interstitial 3d metals in Si, and were 0.43 eV (16%) from measured ones on average, and mostly too low.", "formation_energies": "They are VASP's, all raised by 0.03 eV, which is our DFT code's difference from it on single points at a charge of −1, each with its own elements. That is because VASP's PAW files here are lighter."}, "values": {"host_band_gap_in_HSE06_eV": 1.67, "stable_charges": [0, -1], "transition_levels": [{"charges": "0/-1", "rests_on": "a hydrogen-like model with r²SCAN's band mass", "above_valence_band_eV": 0.04, "below_conduction_band_eV": 1.63, "kind": "shallow acceptor"}], "formation_energy_with_fermi_level_at_valence_band_top_eV": {"0": 1.18, "-1": 1.22}, "formation_energy_with_fermi_level_in_mid_gap_eV": 0.39, "growth_for_these_energies": {"favours_the_defect": "most", "chemical_potentials_from_elements_at_0_K_eV": {"Mg": -1.28, "Al": -1.19}, "in_equilibrium_with": ["solid MgAs₄ from the Materials Project", "solid AlAs from the Materials Project", "solid Mg₃As₂ from the Materials Project"]}}, "bader_charges": {"method": "Bader's partition of r²SCAN's density in our DFT code, on VASP's structures and spins, in units of e. They are usually much smaller than formal charges.", "by_the_cell's_charge": {"−1": {"guest": 1.59, "atom_that_it_replaces": 2.1, "nearest_neighbours": [{"element": "As", "count": 4, "mean_charge": -1.05, "in_the_perfect_crystal": -1.1}]}}}, "second_code": {"method": "Our DFT code repeated the stable states in r²SCAN as single points on VASP's structures and spins, with its own PAW files and its own energies of the elements. It then searched each for a lower electronic state, with the spin free and the atoms held. The structures, the band edges, any change in a larger supercell and any hydrogen-like estimate are taken from the first calculation, so those aren't checked.", "formation_energy_from_the_elements_in_mid_gap": {"VASP_eV": 0.27, "dft_eV": 0.29, "difference_as_percent": 9.3}, "search_by_charge": {"−1": "It found no state more than 0.05 eV lower."}}}, "HSE06": {"method": {"name": "HSE06 supercell at one k-point, with the atoms relaxed from where r²SCAN left them after a search in PBEsol, and corrected for its size, with r²SCAN's changes of energy in a larger supercell of 96 atoms at four k-points", "program": "Our DFT code, after the semilocal runs in VASP 6.6.1, with our own scripts for the search, the relaxations and the size correction", "known_error": "As it's run here, 22 levels of single acceptors were 0.12 eV from measured ones on average, or 29% of their mean depth. It gave no value for 2 more, which may be the harder ones. The tests of the method as it's run here weren't blind: the calculation, and our rules for which values count, were refined after results on those cases had been seen, though nothing was fitted to them."}, "values": {"host_band_gap_eV": 1.67, "stable_charges": [0, -1], "transition_levels": [{"charges": "0/-1", "rests_on": "a hydrogen-like model with r²SCAN's band mass", "above_valence_band_eV": 0.04, "below_conduction_band_eV": 1.63, "kind": "shallow acceptor"}]}}, "DD-RSH-CAM": {"method": {"name": "DD-RSH-CAM supercell at one k-point, with the atoms relaxed from where r²SCAN left them after a search in PBEsol, and corrected for its size, with r²SCAN's changes of energy in a larger supercell of 96 atoms at four k-points", "program": "Our DFT code, after the semilocal runs in VASP 6.6.1, with our own scripts for the search, the relaxations and the size correction", "known_error": "As it's run here, 20 levels of single acceptors were 0.53 eV from measured ones on average, or 122% of their mean depth, and mostly too deep. We count that as a miss. It gave no value for 4 more, which may be the harder ones. The tests of the method as it's run here weren't blind: the calculation, and our rules for which values count, were refined after results on those cases had been seen, though nothing was fitted to them."}, "values": {"host_band_gap_eV": 1.89, "stable_charges": [0, -1], "transition_levels": [{"charges": "0/-1", "rests_on": "a hydrogen-like model with r²SCAN's band mass", "above_valence_band_eV": 0.04, "below_conduction_band_eV": 1.85, "kind": "shallow acceptor"}]}}}, "agreement": "The functionals r²SCAN, HSE06 and DD-RSH-CAM agree that this defect can turn negative (an acceptor level), and that it is stable at a charge of 0 and −1. A level counts here however deep it is, and needn't dope the crystal. The one level that can be compared is (0/−1): r²SCAN, HSE06 and DD-RSH-CAM make it shallow by the same hydrogen-like model, and differ by under 1% of the gap. These results aren't independent: the hybrids start from r²SCAN's structures and spins, or from each other's, and try no other charge, and r²SCAN takes HSE06's band edges.", "formation_energy_from_the_elements_in_mid_gap": {"about": "The guest comes from its element at 0 K, and any atom that it replaces returns to its own, so no compound limits their chemical potentials. The Fermi level is in the middle of HSE06's gap, and each method has its own lowest charge there. The elements have r²SCAN's structures and magnetic orders in each method, but for weak moments and moves worth under 0.05 eV, and any change that r²SCAN found in a larger supercell is added in each. Unless it's noted otherwise, the r²SCAN and rev-vdW-DF2 values are VASP's, shifted by our DFT code's difference from it on single points in r²SCAN. The HSE06 value comes from the same code and supercells as its levels, with no dispersion forces. The rev-vdW-DF2 value comes from single points in VASP on r²SCAN's structures and spins, at each charge within 0.5 eV of the lowest in r²SCAN. HSE06's and rev-vdW-DF2's formation energies haven't been checked against measurements.", "r²SCAN": {"program": "VASP, shifted towards our DFT code", "charge": -1, "energy_eV": 0.29}, "HSE06": {"program": "our DFT code", "charge": -1, "energy_eV": 0.44, "by_charge_with_fermi_level_at_valence_band_top_eV": {"−1": 1.28}}, "rev-vdW-DF2": {"program": "VASP, shifted towards our DFT code", "charge": -1, "energy_eV": 0.36}, "agreement": {"on_the_sign": "they agree", "spread_eV": 0.15, "spread_as_percent_of_the_mean_size": 41}}, "explaining_quantities": {"about": "These are for the first supercell, and the charges that came out stable, except those whose energy is only an estimate. Each functional relaxes from the last one's structure, and stops once it's predicted to gain under 8 meV more (16 in r²SCAN, after its first step), so distances may be a few hundredths of an Å off its own minimum, or still the last one's. One k-point can split bonds that should be equal, by as much as 6% for a soft centre in a narrow gap, and so a splitting of that size doesn't show a real distortion. A guest's move off its site may be false too. Orbitals are Kohn–Sham ones at the supercell's one k-point, which misses the band edges, and count from that functional's own valence-band top with no correction for the cell's charge, so they aren't transition levels. The nearest atoms needn't all be bonded.", "host_band_edges_on_r²SCAN's_structure_with_the_mean_potentials_aligned": {"r²SCAN": {"valence_band_top_eV": 0.0, "conduction_band_bottom_eV": 1.28}, "HSE06": {"valence_band_top_eV": -0.18, "conduction_band_bottom_eV": 1.49}}, "host_static_permittivity_in_r²SCAN_principal_values": [12.6, 12.6, 12.6], "r²SCAN": {"moments_and_shares": "within VASP's atomic spheres", "nearest_atoms_of_the_replaced_atom_Å": {"As": [2.45, 2.45, 2.45, 2.45]}, "by_charge": {"-1": {"no_atom_moved_in_this_functional": true, "nearest_atoms_Å": {"As": [2.53, 2.53, 2.53, 2.53]}, "guest_off_its_site_Å": 0.01, "largest_move_of_a_host_atom_Å": 0.08, "the_cell's_moment_μB": 0, "highest_filled_orbital": {"eV": -0.45, "percent_on_the_guest": 2}, "lowest_empty_orbital": {"eV": 2.0, "percent_on_the_guest": 0}}}}, "HSE06": {"moments_and_shares": "Hirshfeld's and Voronoi's, in our DFT code", "nearest_atoms_of_the_replaced_atom_Å": {"As": [2.45, 2.45, 2.45, 2.45]}, "by_charge": {"-1": {"no_atom_moved_in_this_functional": true, "nearest_atoms_Å": {"As": [2.53, 2.53, 2.53, 2.53]}, "guest_off_its_site_Å": 0.01, "largest_move_of_a_host_atom_Å": 0.08, "the_cell's_moment_μB": 0, "highest_filled_orbital": {"eV": -0.5, "percent_on_the_guest": 4}, "lowest_empty_orbital": {"eV": 2.34, "percent_on_the_guest": 1}}}}, "DD-RSH-CAM": {"moments_and_shares": "Hirshfeld's and Voronoi's, in our DFT code", "nearest_atoms_of_the_replaced_atom_Å": {"As": [2.45, 2.45, 2.45, 2.45]}, "by_charge": {"-1": {"no_atom_moved_in_this_functional": true, "nearest_atoms_Å": {"As": [2.52, 2.52, 2.53, 2.53]}, "guest_off_its_site_Å": 0.01, "largest_move_of_a_host_atom_Å": 0.08, "the_cell's_moment_μB": 0, "highest_filled_orbital": {"eV": -0.48, "percent_on_the_guest": 4}, "lowest_empty_orbital": {"eV": 2.38, "percent_on_the_guest": 1}}}}}, "structure": {"host": {"relaxed_in": "r²SCAN", "relaxed_by": "our DFT code", "cell": {"a": 5.671}, "sites": [["Ga", "3c", 0, 0.5, 0.5], ["Al", "1a", 0, 0, 0], ["As", "4e", 0.2498, 0.2498, 0.2498]], "starting_structure": "an ordered model of a disordered alloy, made by putting other elements into a structure from the Materials Project or the Crystallography Open Database and relaxing it with the learned potential PET-OMat"}, "defect_in_r²SCAN": {"supercell_vectors_Å": [[-5.671, -5.671, 5.671], [-5.671, 5.671, 5.671], [-5.671, 0.0, -11.342]], "the_16_nearest_atoms_from_the_guest_by_charge_Å": {"-1": [["As", 1.45, -1.47, -1.46], ["As", -1.45, -1.48, 1.45], ["As", 1.46, 1.46, 1.46], ["As", -1.45, 1.46, -1.47], ["Ga", -2.84, -0.05, 2.83], ["Ga", 2.84, -0.05, -2.84], ["Ga", 2.84, 0.03, 2.84], ["Ga", -2.84, 2.85, -0.04], ["Ga", 0.03, 2.85, 2.84], ["Ga", -2.84, 0.03, -2.85], ["Ga", 2.85, 2.85, 0.02], ["Ga", -0.02, 2.85, -2.85], ["Ga", 2.85, -2.86, -0.04], ["Ga", -2.85, -2.86, 0.03], ["Ga", -0.04, -2.86, 2.85], ["Ga", 0.04, -2.86, -2.86]]}}}, "notes": {"on all the methods": ["Charges from +1 to −1 were calculated, in a supercell of 48 atoms whose images lie 9.8 Å apart. There, at one mean-value k-point, away from Γ, VASP relaxed twelve defect structures with PBEsol, and then, with r²SCAN, the best at each charge that the defect held. A relaxation stops, often at its first step in the second functional, once it is predicted to gain under 4 meV more in the first or 8 meV in the second (16 after its first step), and that gain is counted. One that runs out of steps may have up to 50 meV left. The size correction (after Kumagai and Oba) uses a static permittivity of 12.6. Of the structures in PBEsol, 4 began from random distortions, at a charge of −1. Where PBEsol left other forms near the best there, the lowest few were relaxed in r²SCAN too. That stage found no clearly lower state that is counted.", "Only the nearest neighbours are listed, so longer bonds may be left out.", "Every value leaves out spin–orbit coupling, which in r²SCAN narrows the host's gap by 0.10 eV (8%).", "The host was relaxed with its symmetry kept. On a coarser k-mesh that both codes took, VASP's gap with the supercell's PAW files differs from our DFT code's in HSE06 by −0.017 eV (−1.0%), and in DD-RSH-CAM by −0.084 eV (−4.5%). The conduction-band bottom is set by our DFT code's gap, so depths below it from VASP's cells would change by as much against VASP's own.", "DD-RSH-CAM's share of exact exchange comes from the electronic permittivity in r²SCAN, and wasn't made self-consistent. Fitted to the screening in the random-phase approximation on r²SCAN's bands, its inverse range is 1.20 Å⁻¹.", "The search can still miss a lower structure. In 91 settled defects of a random sample, twelve further random starting structures at each charge that they held lowered the least energy at some Fermi level by over 0.1 eV in 11, in r²SCAN's first supercell. The median of those falls was 0.4 eV (17% of the gap), and the largest 1.9 eV. Counting unstable charges too, 27 of 424 states fell by over 0.1 eV. This record's values include no such further random structures.", "To scale any error here, 0.1 eV is 6% of this crystal's gap in HSE06. The tests and other runs of ours that the methods' notes cite mostly used earlier builds of the programs."], "on r²SCAN": ["Aligned by the mean electrostatic potential, HSE06's valence-band top lies 0.18 eV below r²SCAN's, and its conduction-band bottom 0.21 eV above r²SCAN's, whose gap is 1.28 eV with the supercell's settings. Unless it is said below, a deep level stays put while those edges move, so its depth changes by that edge's shift.", "With r²SCAN, VASP also relaxed the states that are stable or nearly so in a larger supercell, of 96 atoms whose images lie 13.9 Å apart, and corrected them likewise. That changed their energies by +0.01 eV at −1. In that cell they and the perfect crystal were last relaxed with four k-points in place of one, which by itself changed their energies by up to 0.01 eV. The results include those changes, while the structures are the first cell's. Any other charge takes the change of the nearest one that was repeated. Counting from the valence-band top, the first cell alone gave (0/−1) shallow, about 0.043 eV from the valence-band top by a hydrogen-like model.", "The level (0/−1) is shallow: no deeper state of its hole was found by a search that began in PBEsol, and a hydrogen-like model with a calculated band mass of 0.5 free-electron masses binds it by roughly 0.043 eV.", "At a charge of −1, it has 4 As at 2.53 Å, where Al had 4 As at 2.45 Å.", "These energies put the crystal 3 meV per atom above its competing phases of other formulas, which is within the functional's error, so it is taken as level with them, which narrows the chemical potentials' range or fixes them.", "With the Fermi level less than 0.45 eV below the conduction-band bottom its energy is below zero, so it would form until it had pushed the Fermi level back.", "The chemical potentials rest on energies at 0 K in r²SCAN, by our DFT code, of the elements, the host and any competing phases, each relaxed within its symmetry and searched for lower magnetic states in small cells. Those phases were picked from lists of known and predicted crystals by earlier calculations and learned potentials' estimates, so one may have been missed. Unmeasured cells that seem to be only the host with a little of the guest weren't counted."], "on HSE06": ["Our DFT code then relaxed the perfect cell and two of the defect's structures in HSE06, on the same lattice. The perfect cell's atoms hardly moved. The valence-band top and the gap of 1.67 eV are HSE06's by our DFT code for the crystal's own cell, whose atoms were relaxed likewise, but on a k-mesh and with its symmetry kept. That hardly changed the gap.", "At each structure's end our DFT code searched for a lower electronic state, with the net spin free. The atoms were held in that search, so it can miss a state that is lower only once they have moved. For the states that count it found none more than 0.03 eV lower.", "With r²SCAN, VASP also relaxed the states that are stable or nearly so in a larger supercell, of 96 atoms whose images lie 13.9 Å apart, and corrected them likewise. That changed their energies by +0.01 eV at −1. In that cell they and the perfect crystal were last relaxed with four k-points in place of one, which by itself changed their energies by up to 0.01 eV. HSE06 wasn't run in that cell, and its energies at those charges are given the same changes. Any other charge takes the change of the nearest one that was repeated.", "As the Fermi level rises through the gap, the defect's charge goes from 0 to −1. (0/−1) is shallow: no deeper state of its hole was found, and a hydrogen-like model with a calculated band mass of 0.5 free-electron masses binds it by roughly 0.043 eV. No positive state was found to be stable in the gap.", "Counting from the valence-band top, the study from r²SCAN's energies, in the same gap, has (0/−1) shallow, about 0.043 eV from the valence-band top by a hydrogen-like model.", "At a charge of −1, it has 4 As at 2.53 Å, where Al had 4 As at 2.45 Å.", "The defect's own relaxation in HSE06 gained 0.01 eV at 0 and 0.00 eV at −1.", "A shallow level's depth isn't the hybrid's own, since the model takes the mass and permittivity that the study in r²SCAN used."], "on DD-RSH-CAM": ["Our DFT code then relaxed the perfect cell and two of the defect's structures in DD-RSH-CAM, on the same lattice. The perfect cell's atoms moved by up to 0.01 Å, which gained 0.01 eV, and the defect's structures were given the same moves beforehand. The valence-band top and the gap of 1.89 eV are DD-RSH-CAM's by our DFT code for the crystal's own cell, whose atoms were relaxed likewise, but on a k-mesh and with its symmetry kept. That widened the gap by 0.01 eV. DD-RSH-CAM's share of exact exchange falls from 100% at short range to 9% at long range, which is the inverse of the crystal's electronic permittivity, and is half way between at 0.4 Å.", "At each structure's end our DFT code searched for a lower electronic state, with the net spin free. The atoms were held in that search, so it can miss a state that is lower only once they have moved. For the states that count it found none more than 0.03 eV lower.", "With r²SCAN, VASP also relaxed the states that are stable or nearly so in a larger supercell, of 96 atoms whose images lie 13.9 Å apart, and corrected them likewise. That changed their energies by +0.01 eV at −1. In that cell they and the perfect crystal were last relaxed with four k-points in place of one, which by itself changed their energies by up to 0.01 eV. DD-RSH-CAM wasn't run in that cell, and its energies at those charges are given the same changes. Any other charge takes the change of the nearest one that was repeated.", "As the Fermi level rises through the gap, the defect's charge goes from 0 to −1. (0/−1) is shallow: no deeper state of its hole was found, and a hydrogen-like model with a calculated band mass of 0.5 free-electron masses binds it by roughly 0.043 eV. No positive state was found to be stable in the gap.", "Counting from the valence-band top, the study from r²SCAN's energies, in HSE06's gap of 1.7 eV, has (0/−1) shallow, about 0.043 eV from the valence-band top by a hydrogen-like model.", "At a charge of −1, it has 4 As at 2.52 Å, where Al had 4 As at 2.45 Å.", "The defect's own relaxation in DD-RSH-CAM gained 0.01 eV at 0 and 0.00 eV at −1.", "A shallow level's depth isn't the hybrid's own, since the model takes the mass and permittivity that the study in r²SCAN used."]}, "run_times": ["HSE06 single point, with a search for lower states, in our DFT code (48 atoms): 113 s on 8 vCPUs (AMD EPYC).", "HSE06 relaxation, with a search for lower states, in our DFT code, 3 runs (48 atoms): 70 to 386 s each on 8 vCPUs (AMD EPYC).", "HSE06 band edges of the host in our DFT code (8 atoms): 5 s on 16 vCPUs (AMD EPYC).", "HSE06 relaxation of the host's own cell in our DFT code (8 atoms): 14 s on 8 vCPUs (AMD EPYC).", "HSE06 band edges of the host in our DFT code (8 atoms): 12 s on 8 vCPUs (AMD EPYC).", "DD-RSH-CAM single point, with a search for lower states, in our DFT code (48 atoms): 141 s on 8 vCPUs (AMD EPYC).", "DD-RSH-CAM relaxation, with a search for lower states, in our DFT code, 3 runs (48 atoms): 105 to 380 s each on 8 vCPUs (AMD EPYC).", "DD-RSH-CAM band edges of the host in our DFT code (8 atoms): 8 s on 16 vCPUs (AMD EPYC).", "DD-RSH-CAM relaxation of the host's own cell in our DFT code (8 atoms): 29 s on 8 vCPUs (Intel Xeon).", "DD-RSH-CAM band edges of the host in our DFT code (8 atoms): 76 s on 8 vCPUs (Intel Xeon).", "HSE06 single point of a reference in our DFT code, 2 runs (1 to 2 atoms): 11 to 17 s each on 8 vCPUs (AMD EPYC).", "r²SCAN single point, with a search for lower states, in our DFT code, 2 runs (48 atoms): 27 to 34 s each on 8 vCPUs (AMD EPYC).", "r²SCAN single point of a reference in our DFT code, 2 runs (1 to 2 atoms): 2 to 4 s each on 8 vCPUs (AMD EPYC)."]}